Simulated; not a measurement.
{"formula": "Pt2AgAu4", "space_group": "P1", "property": "Mössbauer parameters", "of": {"nucleus": "197Au"}, "method": {"name": "r²SCAN", "program": "dft", "known_error": "Those of linear gold(I) were 11 to 38% too small, and those of square-planar gold(III) up to 1.9 mm/s off, most of all where the measured one is near zero."}, "notes": ["Spin–orbit coupling is left out, which can move the gradients at and beside Pt and Au. In our tests it moved some heavy elements' by next to nothing, and Bi's in Bi₂Se₃ by over half.", "Where the asymmetry is near 1, the signs and Vzz's axis say little."], "caution": "Some of these results are doubtful; see the notes after them.", "structure": {"cell": {"a": 4.976, "b": 6.419, "c": 7.594, "alpha": 85.23, "beta": 77.49, "gamma": 82.55}, "sites": [["Pt", "1a", 0, 0, 0], ["Pt", "1a", 0.1388, 0.7245, 0.724], ["Pt", "1a", 0.5709, 0.8551, 0.8617], ["Pt", "1a", 0.8586, 0.2822, 0.2863], ["Ag", "1a", 0.2834, 0.4318, 0.4327], ["Ag", "1a", 0.4299, 0.1415, 0.1448], ["Au", "1a", 0.0718, 0.8612, 0.3593], ["Au", "1a", 0.2171, 0.5745, 0.0751], ["Au", "1a", 0.3513, 0.2867, 0.7905], ["Au", "1a", 0.4968, 0.0012, 0.504], ["Au", "1a", 0.6483, 0.7121, 0.2174], ["Au", "1a", 0.7126, 0.5709, 0.5775], ["Au", "1a", 0.7887, 0.4273, 0.9346], ["Au", "1a", 0.9213, 0.1426, 0.6457]], "relaxed_in": "r²SCAN", "starting_structure": "a calculated one from the Alexandria database"}, "values": {"sites": {"Au1": {"isomer_shift_mm_per_s": null, "quadrupole_splitting_mm_per_s": -0.56, "Vzz_1e21_V_per_m2": -4.74, "asymmetry": 0.87, "Vzz_axis": "at 48° to its shortest bond (to Pt)"}, "Au2": {"isomer_shift_mm_per_s": null, "quadrupole_splitting_mm_per_s": -0.5, "Vzz_1e21_V_per_m2": -4.7, "asymmetry": 0.23, "Vzz_axis": "towards a neighbouring Pt"}, "Au3": {"isomer_shift_mm_per_s": null, "quadrupole_splitting_mm_per_s": 0.68, "Vzz_1e21_V_per_m2": 5.95, "asymmetry": 0.7, "Vzz_axis": "at 87° to its shortest bond (to Au)"}, "Au4": {"isomer_shift_mm_per_s": null, "quadrupole_splitting_mm_per_s": -0.71, "Vzz_1e21_V_per_m2": -6.01, "asymmetry": 0.84, "Vzz_axis": "towards a neighbouring Pt"}, "Au5": {"isomer_shift_mm_per_s": null, "quadrupole_splitting_mm_per_s": -0.33, "Vzz_1e21_V_per_m2": -2.99, "asymmetry": 0.5, "Vzz_axis": "at 82° to its shortest bond (to Au)"}, "Au6": {"isomer_shift_mm_per_s": null, "quadrupole_splitting_mm_per_s": -0.51, "Vzz_1e21_V_per_m2": -4.71, "asymmetry": 0.28, "Vzz_axis": "towards a neighbouring Pt"}, "Au7": {"isomer_shift_mm_per_s": null, "quadrupole_splitting_mm_per_s": -0.66, "Vzz_1e21_V_per_m2": -5.98, "asymmetry": 0.47, "Vzz_axis": "at 43° to its shortest bond (to Pt)"}, "Au8": {"isomer_shift_mm_per_s": null, "quadrupole_splitting_mm_per_s": -0.62, "Vzz_1e21_V_per_m2": -5.65, "asymmetry": 0.42, "Vzz_axis": "at 40° to its shortest bond (to Pt)"}}}, "ground_state": {"method": "r²SCAN", "program": "dft", "energy_above_hull_meV_per_atom": 30, "magnetic_order": "none"}, "notes_on_the_results": {"notes": ["The parameters are for atoms at rest. Velocities are for the γ ray of 77.3 keV. The splitting has the sign of eQVzz, for the ground level's tabulated quadrupole moment Q of +547 mb (Stone, IAEA, INDC(NDS)-0833, 2021). A site's number counts its element's sites in the structure's order.", "At Au1 the isomer shift comes out as −0.64 mm/s.", "At Au2 the isomer shift comes out as −0.57 mm/s.", "At Au2, a coarser mesh of k-points changes the quadrupole splitting by 0.03 mm/s.", "At Au3 the isomer shift comes out as −0.76 mm/s.", "At Au4 the isomer shift comes out as −0.65 mm/s.", "At Au5 the isomer shift comes out as −0.69 mm/s.", "At Au5, a coarser mesh of k-points changes the quadrupole splitting by 0.02 mm/s.", "At Au6 the isomer shift comes out as −0.27 mm/s.", "At Au7 the isomer shift comes out as −0.69 mm/s.", "At Au8 the isomer shift comes out as −0.65 mm/s.", "By Löwdin's projections in the DFT code, Au3's d orbitals hold 9.76 electrons, and dxy + dx²−y² − (dxz + dyz)/2 − dz² is −0.01, with z along the axis of Vzz; Au4's d orbitals hold 9.76 electrons, and dxy + dx²−y² − (dxz + dyz)/2 − dz² is +0.02, with z along the axis of Vzz; Au7's d orbitals hold 9.74 electrons, and dxy + dx²−y² − (dxz + dyz)/2 − dz² is +0.02, with z along the axis of Vzz. These counts move charge from anions to cations, so they compare only between sites with like neighbours, and to about 0.03 electron. A positive imbalance makes Vzz more positive, but uneven p orbitals, which aren't counted, often outweigh it.", "The isomer shift is against a source in Pt, from the density at the nucleus by a straight line that is fitted to the measured shifts of 12 sites. It misses those by nearly a fifth of their range, so the shift isn't given as a value."]}, "run_times": {"this_property": ["r²SCAN single point with electric field gradients (14 atoms, 880 k-points): 3.9 min on 16 vCPUs (Intel Xeon).", "r²SCAN single point with electric field gradients on a coarser k-mesh as a check (14 atoms, 400 k-points): 77 s on 16 vCPUs (Intel Xeon).", "r²SCAN single point (14 atoms, 400 k-points): 2.1 min on 16 vCPUs (Intel Xeon).", "Together these used 1.9 vCPU-hours."]}}